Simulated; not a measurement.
{"formula": "BaAg2SiF8", "space_group": "P2/m", "property": "Bader charges", "method": {"name": "r²SCAN, with Bader's analysis of the density", "program": "our DFT code", "known_error": "In our tests on over 100 crystals, our DFT code's and VASP's mean charges of an element differed by 0.01 e in the median, and by about 0.3 e at most, in perchlorates, where our DFT code's match a calculation with all the electrons."}, "notes": ["Sites are numbered by element in the order of the structure's list, and are given only where an element's atoms differ by 0.05 e or more.", "A Bader charge is not an oxidation state: in a salt it's usually smaller, and in an alloy it also counts how the atoms share the space.", "Our own script averages the atoms' charges, and gives any maximum of the density on a bond between two like atoms of a non-metal or metalloid to those atoms.", "The remaining notes are on the crystal's structure and ground state.", "r²SCAN puts Cu's and Ag's filled d levels too high, so such a compound's gap is typically 1 to 2 eV too narrow, and can close."], "structure": {"cell": {"a": 4.497, "b": 7.4, "c": 5.421, "beta": 98.99}, "sites": [["Ag", "2i", 0, 0.2618, 0], ["Ba", "1g", 0.5, 0, 0.5], ["Si", "1h", 0.5, 0.5, 0.5], ["F", "2m", 0.0488, 0, 0.7603], ["F", "2n", 0.1703, 0.5, 0.302], ["F", "4o", 0.375, 0.3348, 0.677]], "relaxed_in": "r²SCAN", "starting_structure": "a calculated one from the Alexandria database"}, "values": {"mean_charges_e": {"Ag": 0.8, "Ba": 1.73, "Si": 3.41, "F": -0.84}, "charges_of_unlike_sites_e": {"F1": -0.8, "F2": -0.84, "F3": -0.87}, "mean_basin_volumes_Å3": {"Ag": 20.9, "Ba": 24.7, "Si": 2.3, "F": 13.6}}, "ground_state": {"method": "r²SCAN", "program": "our DFT code", "energy_above_hull_meV_per_atom": 95, "magnetic_order": "none"}, "run_times": {"this_property": ["Our DFT code, r²SCAN single point with Bader charges (12 atoms, 224 k-points): 24 s on 4 vCPUs (AMD EPYC)."]}}